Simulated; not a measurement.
{"formula": "SrAg3Ga3", "space_group": "R-3m", "property": "electric field gradients and quadrupole couplings", "method": {"name": "r²SCAN", "program": "dft", "known_error": "In our tests on 74 crystals, 83 quadrupole couplings of various elements lay typically 10% from the measured ones, and within 25% four times in five, though small ones can be far off."}, "notes": ["The gradients are for atoms at rest. Vzz is the tensor's principal value of largest size. A coupling is the size of eQVzz/h, for the isotope's tabulated quadrupole moment Q (Stone, IAEA, INDC(NDS)-0833, 2021)."], "caution": "Some of these results are doubtful; see the notes after them.", "structure": {"cell": {"a": 7.449, "c": 17.879}, "sites": [["Sr", "6c", 0, 0, 0.1276], ["Ag", "18h", 0.1282, 0.8718, 0.6931], ["Ga", "18h", 0.1227, 0.8773, 0.4365]], "relaxed_in": "r²SCAN", "starting_structure": "a calculated one from the Alexandria database"}, "values": {"sites": {"Sr": {"Vzz_1e21_V_per_m2": -1.72, "asymmetry": 0.0, "isotope": "87Sr", "quadrupole_coupling_size_MHz": 12.7, "highest_NQR_line_MHz": 2.12}, "Ag": {"Vzz_1e21_V_per_m2": 5.03, "asymmetry": 0.6}, "Ga": {"Vzz_1e21_V_per_m2": -2.59, "asymmetry": 0.82, "Vzz_axis": "at 32° to its shortest bond (to Ga)", "isotope": "69Ga", "quadrupole_coupling_size_MHz": 10.7, "highest_NQR_line_MHz": 5.92}}}, "ground_state": {"method": "r²SCAN", "program": "dft", "energy_above_hull_meV_per_atom": 95, "magnetic_order": "none"}, "notes_on_the_results": {"notes": ["By Löwdin's projections, Ga's p orbital along the axis of Vzz holds 0.80 electrons, and the two across it 0.75 each on average. These counts move charge from anions to cations, so they compare only between sites with like neighbours, and to about 0.03 electron. In our tests an imbalance of under 0.2 electron followed the gradient poorly.", "At Sr and Ag, a coarser mesh of k-points may change the gradient by up to a quarter, or by 0.04 × 10²¹ V/m² where it is small.", "Where the asymmetry is near 1, Vzz's sign and axis say little."]}, "run_times": {"this_property": ["r²SCAN single point with electric field gradients (14 atoms, 9×9×9 k-mesh): 24 s on 16 vCPUs (Intel Xeon).", "r²SCAN single point with electric field gradients (14 atoms, 7×7×7 k-mesh): 44 s on 4 vCPUs (Intel Xeon).", "r²SCAN single point (14 atoms, 7×7×7 k-mesh): 66 s on 4 vCPUs (Intel Xeon).", "Together these used 14 vCPU-minutes."]}}